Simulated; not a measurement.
{"formula": "PbI2", "space_group": "R-3m", "property": "electric field gradients and quadrupole couplings", "method": {"name": "r²SCAN+rVV10", "program": "dft", "known_error": "In our tests on 74 crystals, 83 quadrupole couplings of various elements lay typically 10% from the measured ones, and within 25% four times in five, though small ones can be far off."}, "notes": ["The gradients are for atoms at rest. Vzz is the tensor's principal value of largest size. A coupling is the size of eQVzz/h, for the isotope's tabulated quadrupole moment Q (Stone, IAEA, INDC(NDS)-0833, 2021). A site's number counts its element's sites in the structure's order.", "Spin–orbit coupling is left out, which can move the gradients at and beside Pb and I. In our tests it moved some heavy elements' by next to nothing, and Bi's in Bi₂Se₃ by over half.", "We haven't compared a gradient at Pb with measurement, so the known error doesn't cover it.", "The remaining notes are on the crystal's structure and ground state.", "Without spin–orbit coupling, the gap in r²SCAN+rVV10 of a halide of Tl or Pb is typically about 10% too narrow.", "With spin–orbit coupling a gap in r²SCAN+rVV10 is usually too narrow, so it needn't be nearer the real one than the gap without."], "values": {"sites": {"Pb": {"Vzz_1e21_V_per_m2": 1.43, "asymmetry": 0.0}, "I1": {"Vzz_1e21_V_per_m2": 1.3, "asymmetry": 0.0, "Vzz_axis": "along c", "isotope": "127I", "quadrupole_coupling_size_MHz": 21.7, "highest_NQR_line_MHz": 6.51}, "I2": {"Vzz_1e21_V_per_m2": 1.09, "asymmetry": 0.0, "Vzz_axis": "along c", "isotope": "127I", "quadrupole_coupling_size_MHz": 18.1, "highest_NQR_line_MHz": 5.42}}}, "structure": {"cell": {"a": 4.561, "c": 42.442}, "sites": [["Pb", "6c", 0, 0, 0.0831], ["I", "6c", 0, 0, 0.2059], ["I", "6c", 0, 0, 0.3721]], "relaxed_in": "r²SCAN+rVV10", "starting_structure": "a calculated one from the Materials Project"}, "ground_state": {"method": "r²SCAN+rVV10", "program": "dft", "energy_above_hull_meV_per_atom": 0, "magnetic_order": "none"}, "notes_on_the_results": {"notes": ["By Löwdin's projections, I1's p orbital along the axis of Vzz holds 1.76 electrons, and the two across it 1.75 each on average; I2's p orbital along the axis of Vzz holds 1.76 electrons, and the two across it 1.75 each on average. These counts move charge from anions to cations, so they compare only between sites with like neighbours, and to about 0.03 electron. In our tests an imbalance of under 0.2 electron followed the gradient poorly."]}, "run_times": {"this_property": ["r²SCAN+rVV10 single point with electric field gradients (6 atoms, 169 k-points): 19 s on 4 vCPUs (Intel Xeon).", "r²SCAN+rVV10 single point (6 atoms, 169 k-points): 30 s on 4 vCPUs (Intel Xeon).", "Together these used 3.3 vCPU-minutes."]}}